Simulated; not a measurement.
{"formula": "Sr6In2NF", "space_group": "Fm-3m", "property": "magnetic ground state among collinear orders", "method": {"name": "r²SCAN+rVV10", "program": "dft", "known_error": "On metals with no moment on V to Ni or in an f shell in our tests, it told rightly whether a magnet has a net moment or is an antiferromagnet in 4 of 7, gave moments to 7 of 18 that have no magnetic order, and made weak magnets' moments several times too large. Its competing phases and elements may have used any of our builds. Put on one zero, their energies agreed within 0.13 meV per atom in nine of ten, but about one magnetic run in fifty ended in another state."}, "notes": ["The moments are spins alone, and a site's is that within a sphere whose radius is about 0.4 of its atom's shortest bond."], "caution": "Some of these results are doubtful; see the notes after them.", "values": {"magnetic_order": "antiferromagnetic", "kind_of_order_is_decided_in_this_method": true, "net_moment_μB_per_formula_unit": 0.0, "site_moments_μB": {"In": [0.26, -0.26]}, "list_of_orders": [{"order": "parallel spins", "energy_meV_per_magnetic_atom": 0}, {"order": "the ground state's order (spins opposed in 1/6 of the In–In pairs at 5.26 Å)", "energy_meV_per_magnetic_atom": 1.8}, {"order": "spins opposed in half of the In–In pairs at 5.26 Å", "energy_meV_per_magnetic_atom": 7.4}, {"order": "spins opposed in 1/3 of the In–In pairs at 5.26 Å", "energy_meV_per_magnetic_atom": 18.2}]}, "structure": {"cell": {"a": 10.52}, "sites": [["Sr", "24e", 0.2413, 0, 0], ["In", "8c", 0.25, 0.25, 0.25], ["N", "4a", 0, 0, 0], ["F", "4b", 0.5, 0.5, 0.5]], "relaxed_in": "r²SCAN+rVV10", "starting_structure": "a calculated one from the Materials Project"}, "ground_state": {"method": "r²SCAN+rVV10", "program": "dft", "energy_above_hull_meV_per_atom": 0}, "notes_on_the_results": {"notes": ["By their coarse meshes of k-points, the list's energies can be several meV off.", "Spins are opposed in 1/6 of the In–In pairs at 5.26 Å and in 1/3 at 7.44 Å. The spins form (100) layers 5.3 Å apart, two up and two down. DFT often gives a metal weak moments that the real one lacks, so this one's may not be real.", "This is the lowest state found from seven collinear starts. The list's distances and energies, per In, are from rougher runs with fewer k-points, on the structure relaxed from parallel spins. With the two compared states relaxed and with the full k-points, this state lies 12.9 meV per In below parallel spins. The list leaves out the state without moments, which lies at +22.", "In its magnetic order, a distortion strains the crystal by up to 1.9% and shifts atoms by up to 0.03 Å, which is averaged out in the structure that is given."]}}